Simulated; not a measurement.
{"formula": "BaSrHgSb2", "space_group": "Cmc2_1", "property": "spin–orbit splittings at the band edges", "method": {"name": "r²SCAN with spin–orbit coupling", "program": "dft", "known_error": "In our tests on 11 semiconductors with no atom heavier than tellurium, r²SCAN's split-off energies were typically 5% under the measured ones (in Carrier and Wei, arXiv:cond-mat/0403409), while its gaps are usually too narrow, and its spin splittings have had only one test against measurement (Sakano et al., arXiv:1205.3005)."}, "notes": ["The bands, and so the gap, were made self-consistent with spin–orbit coupling, with no atom moved.", "Coordinates of k are in the reciprocal axes of the conventional cell.", "The remaining notes are on the crystal's structure and ground state.", "The ground state's two gaps alone don't show whether spin–orbit coupling has inverted the bands.", "With spin–orbit coupling a gap in r²SCAN+rVV10 is usually too narrow, unless the bands are inverted, so it needn't be nearer the real one than the gap without."], "caution": "Some of these results are doubtful; see the notes after them.", "values": {"r²SCAN_gap_without_the_coupling_eV": 0.39, "r²SCAN_gap_with_the_coupling_eV": 0.25, "valence_top_at": "near k = (0, 0.08, 0)", "conduction_bottom_at": "near k = (0.01, 0.01, 0)", "valence_split_off_energy_eV": 0.57, "valence_spin_splitting_meV": 31, "valence_spin_splitting_coefficient_α_eV_Å": 1.1, "conduction_spin_splitting_meV": 18, "conduction_spin_splitting_coefficient_α_eV_Å": 0.7}, "structure": {"cell": {"a": 4.825, "b": 18.552, "c": 7.754}, "sites": [["Ba", "4a", 0, 0.2022, 0], ["Sr", "4a", 0, 0.0205, 0.3135], ["Hg", "4a", 0, 0.4066, 0.1539], ["Sb", "4a", 0, 0.1668, 0.5479], ["Sb", "4a", 0, 0.436, 0.5331]], "relaxed_in": "r²SCAN+rVV10", "starting_structure": "a calculated one, made by putting other elements into a structure from the Materials Project or the Crystallography Open Database and relaxing it with the learned potential PET-OMat"}, "ground_state": {"method": "r²SCAN+rVV10", "program": "dft", "energy_above_hull_meV_per_atom": 0, "magnetic_order": "none"}, "notes_on_the_results": {"notes": ["In so narrow a gap the coupling may have inverted the bands, which this calculation doesn't check.", "Without the coupling, the valence edge at Γ has three levels within 176 meV. With it, the second pair of levels there lies 85 meV lower than the first, and the third 627 meV lower. That fits one threefold level which the crystal field has split, with a split-off energy of 571 meV, though the levels' orbitals weren't examined.", "Without the coupling, the conduction edge isn't a threefold level that lies clear of the other bands, so it gets no split-off energy.", "Spins at the valence edge: the band's two branches lie 31 meV apart. The edge lies 0.028 Å⁻¹ from Γ, where time reversal makes them meet, and 11 meV higher than the band there. Near Γ they part by 2αk, with a linear coefficient α of 1.10 eV Å along [1 0 0], 0.86 along [0 1 0], and next to nothing at right angles to both. The edge's offset is partly in a direction with less splitting, and parts the levels only as 0.022 Å⁻¹ would at the largest α. The spins mix Rashba's pattern with Dresselhaus's. Their component along any one axis makes up at most 90% of their squared length, with each direction of k weighted by its splitting squared. But the spin–orbit field that splits the branches keeps less to one axis than the spins do, since they follow it more fully along some axes than along others. The field's share, which is the largest α² over the sum of α² along α's three principal axes, is 62%, and counts as the overall share. Rashba's pattern makes up 81% of the spins' squared length, with the same weights.", "Spins at the conduction edge: the band's two branches lie 18 meV apart. The edge lies 0.014 Å⁻¹ from Γ, where time reversal makes them meet, and 4.3 meV lower than the band there. Near Γ they part by 2αk, with a linear coefficient α of 0.70 eV Å along [1 0 0], 0.40 along [0 1 0], and next to nothing at right angles to both. The spins circle round the point at right angles to k, in Rashba's pattern. Their component along any one axis makes up at most 78% of their squared length, with each direction of k weighted by its splitting squared. Rashba's pattern makes up 91% of the spins' squared length, with the same weights.", "The remaining notes are on the crystal's structure and ground state.", "In r²SCAN+rVV10, a gap as narrow as this crystal's is often half the real one, or less."]}, "run_times": {"this_property": ["r²SCAN single point, 2 runs (10 atoms): 14 s (36 k-points) and 37 s (144 k-points) on 4 vCPUs (Intel Xeon).", "r²SCAN single point with band energies (10 atoms, 80 k-points, bands at 102 k-points): 25 s on 16 vCPUs (Intel Xeon).", "r²SCAN single point with band energies, 2 runs (10 atoms, 80 k-points): 23 s (bands at 7 k-points) and 34 s (bands at 16 k-points) on 4 vCPUs (Intel Xeon).", "r²SCAN+SOC single point with band energies (10 atoms, 48 k-points, with a search for the band edges over many further k-points): 1.9 min on 16 vCPUs (Intel Xeon).", "Together these used 45 vCPU-minutes."]}}